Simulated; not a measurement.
{"formula": "Sr2NiTeO6", "space_group": "P2_1/c", "property": "lattice thermal conductivity", "of": {"temperature_K": 300}, "method": {"name": "the phonons' Boltzmann equation with three-phonon, four-phonon and isotope scattering but none by spins, and wave-like tunnelling between branches, on forces from r²SCAN+U", "program": "The DFT code, phono3py 4.13 and FourPhonon 1.3, with our own scripts for the force constants", "known_error": "In our test of r²SCAN near 300 K on 44 crystals that are bonded in three dimensions, it lay typically 13% above single crystals' measured values and 50% above polycrystals', and one in ten was off by a factor of 2. None of those was a metal or a magnet, or held hydrogen."}, "notes": ["The crystal is taken as perfectly ordered, and any mixing of its elements on one kind of site, as in a solid solution, would usually lower the conductivity, and greatly if their masses differ widely.", "The conductivity is a mean over directions, for the perfect lattice as it is at 0 K, whether or not that survives to this temperature.", "The force constants were fitted to the forces in 36 randomly displaced supercells, with Born charges found by perturbation theory with PBEsol+U, on the crystal as relaxed in that, with a U of 6.2 eV on Ni.", "The strongest bonds set the cubic forces' share, which says little of a loosely held atom.", "The carriers' medians are weighted by the heat that each mode carries, and that of the free path needn't be the product of the other two. These medians follow whichever modes still carry the heat, so more scattering can raise them.", "Branches are counted from the lowest at each wavevector.", "The phonons' mesh has 315 wavevectors, and a listed mode's share of the heat is that of all its equivalent wavevectors together. The modes nearest Γ also stand for the longer waves that the mesh misses, so their shares, and those of the lowest frequencies, depend on the mesh. The four-phonon rates are sampled at random, so the lifetime and share of a mode that is scattered mostly that way can be far off.", "Tunnelling between branches is in the conductivity, and is left out of the shares of the heat and of the medians.", "An element's sites are numbered in the order in which the structure lists them.", "The heat capacity and the diffusivity too are the vibrations' alone.", "Wavevectors q are in the reciprocal axes of the conventional cell.", "The values leave out spin–orbit coupling.", "The remaining notes are on the crystal's structure and ground state.", "In our tests on oxides of divalent Mn or Ni, the gap in r²SCAN with a U was mostly too narrow, by up to 1.8 eV.", "r²SCAN+U can choose the wrong magnetic order, or give one to a crystal that really has none."], "structure": {"cell": {"a": 5.629, "b": 5.588, "c": 9.7, "beta": 125.41}, "sites": [["Sr", "4e", 0.2523, 0.0148, 0.7496], ["Ni", "2a", 0, 0, 0], ["Te", "2d", 0.5, 0, 0.5], ["O", "4e", 0.2061, 0.0045, 0.2597], ["O", "4e", 0.2688, 0.721, 0.0281], ["O", "4e", 0.3092, 0.2381, 0.0279]], "relaxed_in": "r²SCAN+U (U = 2.4 eV on Ni)", "starting_structure": "a calculated one from the Alexandria database"}, "values": {"conductivity_W_per_m_K": 2.3, "conductivity_by_axis_W_per_m_K": {"a": 2.4, "b": 2.5, "c": 2.2}, "principal_conductivities_W_per_m_K": [2.0, 2.4, 2.5], "isotopically_pure_conductivity_W_per_m_K": 2.3, "conductivity_in_100_nm_grains_W_per_m_K": 2.0, "conductivity_by_axis_within_one_100_nm_grain_W_per_m_K": {"a": 2.1, "b": 2.1, "c": 1.9}, "frequency_below_which_heat_is_carried_in_100_nm_grains_cm-1": {"50%": 71, "90%": 265}, "percent_of_heat_by_the_lowest_three_branches_in_100_nm_grains": 61, "lattice_thermal_diffusivity_mm2_per_s": 0.87, "isochoric_heat_capacity_MJ_per_m3_K": 2.66, "heat_carriers": {"median_free_path_nm": 11, "median_speed_km_per_s": 2.8, "median_lifetime_ps": 3.7, "percent_of_heat_capacity_that_carries_half_the_heat": 1.0}, "frequency_below_which_heat_is_carried_cm-1": {"50%": 65, "90%": 235}, "percent_of_heat_by_frequency_cm-1": {"0 to 50": 30, "50 to 100": 42, "100 to 150": 7, "150 to 200": 9, "200 to 250": 3, "250 to 300": 2, "300 to 350": 0, "350 to 400": 1, "400 to 450": 1, "over 450": 5}, "percent_of_heat_by_branch": {"1": 20, "2": 31, "3": 16, "4": 4, "5": 2, "6": 1, "7 to 60": 27}, "modes_that_carry_the_most_heat": [{"branch": 3, "at": "q = (0, 1/9, 0)", "equivalent_wavevectors": 2, "frequency_cm-1": 41, "speed_km_per_s": 5.9, "lifetime_ps": 14, "percent_of_heat": 3.7}, {"branch": 3, "at": "q = (1/7, 0, −1/5)", "equivalent_wavevectors": 2, "frequency_cm-1": 55, "speed_km_per_s": 6.0, "lifetime_ps": 9.3, "percent_of_heat": 3.7}, {"branch": 2, "at": "q = (1/7, 1/9, −1/5)", "equivalent_wavevectors": 4, "frequency_cm-1": 38, "speed_km_per_s": 3.4, "lifetime_ps": 13, "percent_of_heat": 2.7}, {"branch": 2, "at": "q = (0, 0, 1/5)", "equivalent_wavevectors": 2, "frequency_cm-1": 30, "speed_km_per_s": 3.5, "lifetime_ps": 20, "percent_of_heat": 2.7}, {"branch": 2, "at": "q = (0, 1/9, 0)", "equivalent_wavevectors": 2, "frequency_cm-1": 23, "speed_km_per_s": 3.4, "lifetime_ps": 25, "percent_of_heat": 2.3}, {"branch": 1, "at": "q = (1/7, 1/9, −1/5)", "equivalent_wavevectors": 4, "frequency_cm-1": 37, "speed_km_per_s": 3.4, "lifetime_ps": 11, "percent_of_heat": 2.1}, {"branch": 3, "at": "q = (1/7, 0, 0)", "equivalent_wavevectors": 2, "frequency_cm-1": 65, "speed_km_per_s": 5.6, "lifetime_ps": 5.8, "percent_of_heat": 2.0}, {"branch": 2, "at": "q = (0, 1/9, 1/5)", "equivalent_wavevectors": 4, "frequency_cm-1": 36, "speed_km_per_s": 3.3, "lifetime_ps": 10, "percent_of_heat": 1.9}], "heat_capacity_weighted_anharmonic_linewidth_percent_of_frequency": 3.0, "cubic_forces_at_classical_thermal_displacements_percent_of_harmonic": 15, "four_phonon_percent_of_heat_carrying_phonons_scattering": 16, "tunnelling_percent_of_conductivity": 17}, "ground_state": {"method": "r²SCAN+U", "program": "dft", "energy_above_hull_meV_per_atom": 0, "magnetic_order": "antiferromagnetic"}, "notes_on_the_results": {"notes": ["The direction of the lowest principal value lies 7° from the normal to a and b.", "The forces are those of the antiferromagnetic state that was calculated, at 0 K. Its spins then have less symmetry than the crystal, so the fit averages the force constants over their domains, and misses the harmonic forces by 0.5%. Heat that the spins carry is left out, and so is their scattering of phonons. That scattering would lower the lattice's part, above all where the spins are disordered. In our test at 300 K, MnF₂, MnO and MnTe, and NiO and Fe₂O₃ with a U, came out at 0.7 to 1.4 times their measured conductivities, but Cr₂O₃ at 3.4 times.", "The conductivity would be 19% higher without four-phonon scattering, and 1% lower in the relaxation-time approximation.", "Our own correction for the longest sound waves, which phono3py's mesh samples poorly, gives 12% of the conductivity.", "The grains' walls are taken to scatter every phonon. The conductivity in grains includes 0.39 W/(m K) of tunnelling, which was calculated again with the walls' scattering added to the modes' widths. The values by axis within one grain include tunnelling.", "Tunnelling isn't calculated again for the mean values without four-phonon scattering and with one isotope of each element, but is held at 0.39 W/(m K).", "By the fitted force constants, the lowest optical mode at Γ is 66 cm⁻¹, with 52% of its kinetic energy on Sr and 48% on O (24% on O2 and 23% on O3); and the lowest mode of the waves that double the cell, at q = (0, 0, 1/2), is 56 cm⁻¹, moving the atoms mostly along b, with 51% of its kinetic energy on Sr, 33% on O (16% on O3 and 16% on O2) and 11% on Te. A mode can be low because its atoms are heavy, so these shares needn't show which atom is held most loosely.", "A separate calculation of its harmonic spectrum, by frozen waves, found no imaginary mode at its own wavevectors."]}, "run_times": {"this_property": ["Drawing of randomly displaced supercells: 2 s on 4 vCPUs (AMD EPYC).", "r²SCAN+U single point, 40 runs (spin-polarised): from 32 s (160 atoms, 2 k-points) to 3.6 min (200 atoms, 4 k-points) on 16 vCPUs, summing to 73 min.", "PBEsol+U single point, 2 runs (40 atoms, spin-polarised): 8 s (16 k-points) and 70 s (90 k-points) on 16 vCPUs.", "PBEsol+U relaxation (40 atoms, 16 k-points, spin-polarised, 6 steps): 41 s on 16 vCPUs (Intel Xeon).", "PBEsol+U single point with band energies, 3 runs (40 atoms, 90 k-points, spin-polarised): from 53 s (bands at 17 k-points) to 4.4 min (bands at 92 k-points) on 16 vCPUs (Intel Xeon), summing to 6.5 min.", "PBEsol+U DFPT permittivity and Born charges with their ground state (40 atoms, 36 k-points, further k-points of its own for the field's response, spin-polarised): 7.8 min on 16 vCPUs (Intel Xeon).", "phono3py and FourPhonon, phonon Boltzmann transport with three-phonon scattering and randomly sampled four-phonon processes, after a fit of force constants to given forces (20 atoms, 315 three-phonon q-points): 5.2 min on 16 vCPUs (AMD EPYC).", "Together these used 25 vCPU-hours."]}}